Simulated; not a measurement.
{"formula": "Sr4HgF10", "space_group": "I4/m", "property": "spin–orbit splittings at the band edges", "method": {"name": "r²SCAN with spin–orbit coupling", "program": "dft", "known_error": "In our tests on 11 semiconductors with no atom heavier than tellurium, r²SCAN's split-off energies were typically 5% under the measured ones (in Carrier and Wei, arXiv:cond-mat/0403409), while its gaps are usually too narrow, and its spin splittings have had only one test against measurement (Sakano et al., arXiv:1205.3005)."}, "notes": ["The bands, and so the gap, were made self-consistent with spin–orbit coupling, with no atom moved.", "The crystal has an inversion, which with time reversal keeps every level twofold, so no band's spins are split.", "Coordinates of k are in the reciprocal axes of the conventional cell.", "The remaining notes are on the crystal's structure and ground state.", "The gap of a halide in r²SCAN is typically 25 to 35% too narrow, by our tests.", "With spin–orbit coupling a gap in r²SCAN is usually too narrow, so it needn't be nearer the real one than the gap without."], "structure": {"cell": {"a": 9.079, "c": 5.745}, "sites": [["Sr", "8h", 0.2015, 0.3998, 0], ["Hg", "2a", 0, 0, 0], ["F", "4d", 0, 0.5, 0.25], ["F", "16i", 0.0987, 0.1964, 0.245]], "relaxed_in": "r²SCAN", "starting_structure": "a calculated one from the Alexandria database"}, "values": {"r²SCAN_gap_without_the_coupling_eV": 4.3, "r²SCAN_gap_with_the_coupling_eV": 4.09, "valence_top_at": "zone-boundary point k = (1, 0, 0)", "conduction_bottom_at": "Γ", "valence_spin_splitting_meV": 0, "valence_spin_splitting_coefficient_α_eV_Å": 0, "conduction_spin_splitting_meV": 0, "conduction_spin_splitting_coefficient_α_eV_Å": 0}, "ground_state": {"method": "r²SCAN", "program": "dft", "energy_above_hull_meV_per_atom": 6, "magnetic_order": "none"}, "notes_on_the_results": {"notes": ["Without the coupling, the valence edge at the zone-boundary point k = (1, 0, 0) has three levels within 238 meV. With it, the second pair of levels there lies 232 meV lower than the first, and the third 412 meV lower. The closest fit to one threefold level has a split-off energy of 273 meV, with the reverse of the coupling's sign in p orbitals. That doesn't count as a value, since without the coupling another level lies 482 meV lower, and the coupling here may be strong enough to mingle the two.", "Without the coupling, the conduction edge isn't a threefold level that lies clear of the other bands, so it gets no split-off energy."]}, "run_times": {"this_property": ["r²SCAN+SOC single point with band energies (15 atoms, 45 k-points, with a search for the band edges over many further k-points): 15 s on 16 vCPUs (Intel Xeon)."]}}